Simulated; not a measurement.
{"material": "amorphous Al₆₂Hf₂₄Mg₁₄ oxide", "nominal_atomic_percent": {"Al": 24.31, "Hf": 9.41, "Mg": 5.49, "O": 60.78}, "how_its_cells_were_made": "The learned potential PET-MAD-S 1.6 cooled 6 melts of about 99 atoms (starting temperature 3800 to 4400 K) at 83 to 97 K/ps, with its pressure corrected to DFT's, to 45% of their starting temperature, and then to 300 K in a few ps. VASP, in r²SCAN+rVV10 without spin, then relaxed each glass's atoms and volume at 0 K. Springs kept the hot anions from pairing. So fast a quench leaves more disorder than a real glass has, and the composition may really crystallise or unmix.", "cell": "Number 6 of 6. One cell's values scatter about the glass's.", "atoms_in_the_cell": {"Al": 24, "Hf": 9, "Mg": 6, "O": 60}, "structure": {"method": "A learned potential's quench, last relaxed in r²SCAN+rVV10 by our DFT code.", "cubic_cell_side_angstrom": 10.399, "positions_angstrom": {"Al": [[10.2, 6.34, 7.99], [1.24, 1.53, 2.1], [6.61, 4.87, 0.51], [9.7, 2.8, 4.36], [1.02, 2.51, 9.73], [2.18, 10.31, 8.18], [3.92, 7.81, 6.92], [9.82, 10.21, 4.63], [1.77, 2.16, 6.98], [10.27, 9.5, 7.15], [10.16, 4.06, 6.7], [3.39, 5.83, 4.61], [7.55, 9.55, 1.27], [0.17, 9.75, 0.03], [0.61, 5.73, 3.14], [6.33, 5.28, 7.96], [2.36, 3.43, 4.74], [6.28, 0.85, 9.04], [3.52, 0.97, 3.33], [2.08, 4.7, 0.74], [7.21, 8.48, 4.02], [9.56, 3.97, 1.43], [8.58, 3.41, 9.0], [3.84, 10.31, 0.53]], "Hf": [[4.92, 7.08, 2.11], [7.42, 5.04, 4.54], [9.79, 7.24, 5.21], [6.87, 1.35, 3.69], [5.72, 8.09, 9.45], [4.79, 3.2, 6.49], [4.85, 10.32, 5.97], [4.13, 2.99, 9.68], [2.46, 7.67, 10.14]], "Mg": [[10.32, 8.73, 2.39], [2.19, 8.75, 4.21], [2.76, 5.35, 7.86], [7.27, 8.46, 6.85], [5.21, 3.71, 2.86], [7.97, 1.42, 6.59]], "O": [[0.52, 5.21, 1.47], [3.12, 6.46, 6.21], [0.78, 7.4, 3.57], [8.76, 3.68, 5.65], [6.74, 6.98, 8.15], [5.98, 9.91, 7.84], [9.81, 3.28, 10.26], [5.02, 1.77, 3.1], [4.39, 8.58, 0.79], [9.44, 7.76, 7.29], [6.61, 8.35, 2.37], [9.2, 4.88, 8.08], [5.11, 3.93, 0.85], [0.53, 8.94, 5.52], [7.84, 1.81, 8.56], [6.76, 9.69, 10.12], [7.57, 0.66, 2.06], [7.68, 7.15, 5.16], [3.99, 7.34, 8.64], [7.06, 4.34, 9.29], [5.23, 2.17, 8.21], [4.93, 1.15, 10.36], [3.11, 6.16, 1.01], [1.01, 0.55, 6.92], [0.36, 2.9, 7.95], [2.3, 2.19, 3.52], [5.33, 8.24, 6.04], [0.59, 9.41, 8.77], [0.34, 5.75, 6.35], [2.45, 1.7, 8.75], [1.22, 8.58, 0.92], [6.0, 6.54, 0.34], [2.4, 4.23, 9.46], [8.02, 4.69, 1.45], [10.16, 2.86, 2.68], [0.56, 1.01, 0.39], [2.99, 9.63, 9.57], [8.85, 1.31, 4.62], [1.94, 4.99, 3.96], [6.12, 1.73, 5.8], [6.38, 4.71, 6.28], [8.94, 8.84, 3.84], [4.14, 4.15, 4.59], [6.53, 9.95, 4.66], [5.91, 5.69, 3.21], [0.72, 2.96, 5.43], [2.67, 3.75, 6.62], [0.57, 0.08, 3.24], [3.19, 9.4, 6.98], [2.02, 2.92, 0.97], [1.28, 6.59, 8.9], [9.41, 5.56, 3.91], [3.49, 1.6, 6.08], [4.66, 4.59, 8.19], [7.09, 3.35, 3.62], [8.75, 10.02, 6.44], [3.61, 7.25, 3.6], [9.15, 9.08, 0.84], [3.7, 9.96, 4.31], [2.83, 0.44, 1.81]]}}, "density": {"method": "The volume that VASP's r²SCAN+rVV10 gave after the learned potential's quench.", "known_error": "It was 4% from the measured density (root mean square) in 45 oxide glasses and dense films.", "g_per_cm3": 4.96}, "thermal_conductivity": {"method": "Calculated by the harmonic theory of Allen and Feldman, in r²SCAN+rVV10 without spin, by our plane-wave PAW DFT code. That relaxed the cell's atoms again at its volume, to 0.003 eV/Å, and found its force constants by perturbation theory, at 500 eV and Γ. They were interpolated to 4×4×4 wavevectors, with the long-ranged forces of the Born charges. A mode's diffusivity sums its couplings to the others by the heat flux, and we gave that sum's delta function a Gaussian's standard deviation of 1.4 meV, which is four spacings of the lower half of the modes. The modes have Bose–Einstein statistics, and the structure is frozen at every temperature. Anharmonicity, the long free paths of sound waves, any electrons' heat and a film's interfaces are left out.", "known_error": "It usually reads low, and it failed its check on films. For about 55 bulk oxide glasses at room temperature, it gave a median 0.8 of the measured value, and 0.65 to 1.1 for eight in ten. About a quarter of those were measured as diffusivities, which we multiplied by our own heat capacities. For 19 oxide and nitride films the median was 0.8 too, but that range was 0.5 to 1.6, and it predicted the changes between one laboratory's films no better than assuming none. In–Zn and In–Ga–Zn oxides read 0.45 to 0.75, and no oxide of Hf or Zr could be checked. Other temperatures are nearly unchecked, and the cold values can be much lower still, as Si₃N₄'s was at 100 K.", "at_300_k_w_per_m_k": 1.06, "along_x_y_and_z_at_300_k_w_per_m_k": [0.96, 1.08, 1.15], "by_temperature_w_per_m_k": {"100 K": 0.421, "150 K": 0.652, "200 K": 0.832, "250 K": 0.966, "300 K": 1.06, "400 K": 1.19, "500 K": 1.26, "600 K": 1.3}}, "dielectric_response": {"method": "Perturbation theory in r²SCAN+rVV10 by our DFT code, on a shifted 2×2×2 mesh, with the ions' part from the harmonic modes at Γ. One soft mode can dominate that part in a cell.", "known_error": "These weren't themselves checked against measurements. In 356 oxide cells both constants were a median 2% above those of a method in VASP, whose static constant erred by about 25% against measured oxides. That one was 1.6 to 1.8 times too high for five of nine films with much La or Zr, and only 0.4 to 0.6 of the four highest measured constants, those of Nb₂O₅, SrTa₂O₆, LaLuO₃ and a bismuth borate.", "electronic_dielectric_constant": 3.22, "static_dielectric_constant": 11.6, "mean_born_charges_e": {"Al": 2.8, "Hf": 4.54, "Mg": 2.11, "O": -2.01}}, "run_times": ["r²SCAN+rVV10 relaxation, perturbation theory with a field and Allen–Feldman sums in our DFT code (99 atoms): 454 s on 16 vCPUs (AMD EPYC)."]}